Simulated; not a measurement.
{"formula": "AgSe6Br2", "space_group": "P-1", "property": "plasma frequency and Fermi velocity", "method": {"name": "r²SCAN+rVV10", "program": "The DFT code and BoltzTraP2 26.3.1", "known_error": "In our tests on 28 metals, its plasma frequencies missed the measured ones by 13% in the median and were mostly too high, most of all in the magnets Fe and FeSn, at 1.7 and 2.6 times the measured."}, "notes": ["BoltzTraP2 interpolated the bands from 642 irreducible k-points. The sums over the Fermi surface are at 300 K, without spin–orbit coupling. The plasma frequency is Drude's, unscreened. All electrons are taken to have one mean free path λ, which isn't calculated. Correlations that make electrons heavier are left out.", "These are the figures of the magnetic order that is given, and can change much with that order."], "caution": "Some of these results are doubtful; see the notes after them.", "structure": {"cell": {"a": 4.192, "b": 7.777, "c": 7.995, "alpha": 68.14, "beta": 91.05, "gamma": 83.61}, "sites": [["Ag", "1a", 0, 0, 0], ["Se", "2i", 0.0985, 0.5194, 0.7675], ["Se", "2i", 0.146, 0.2221, 0.4826], ["Se", "2i", 0.1594, 0.7089, 0.2973], ["Br", "2i", 0.4589, 0.841, 0.8606]], "relaxed_in": "r²SCAN+rVV10", "starting_structure": "a calculated one, made by putting other elements into a structure from the Materials Project or the Crystallography Open Database and relaxing it with the learned potential PET-OMat"}, "values": {"plasma_frequency_eV": 0.33, "rms_fermi_velocity_1e5_m_per_s": 1.23, "resistivity_times_mean_free_path_1e-16_ohm_m2": 635, "lowest_plasma_frequency_eV": 0.17, "highest_plasma_frequency_eV": 0.45, "resistivity_times_mean_free_path_along_best_axis_1e-16_ohm_m2": 379, "resistivity_times_mean_free_path_along_worst_axis_1e-16_ohm_m2": null}, "ground_state": {"method": "r²SCAN+rVV10", "program": "dft", "energy_above_hull_meV_per_atom": 15, "magnetic_order": "antiferromagnetic"}, "notes_on_the_results": {"notes": ["The plasma frequency is 0.45 eV at 7° from [1−11], 0.30 at 15° from [1−1−1] and 0.17 at 27° from [110], with a root mean square of 0.33. On their own k-mesh, these sums have 0.072 states per eV and atom at the Fermi level.", "The resistivity times λ is 379 × 10⁻¹⁶ Ω m² at 7° from [1−11], 672 at 14° from [1−1−1] and 1700 at 28° from [110], with a harmonic mean of 635. A product of over 999 isn't given as a value, since it is only rough, and the k-mesh's noise can make it far too low.", "A plasma frequency under 0.2 eV may be mostly the k-mesh's noise.", "In this method it has few carriers, whose number rests on a slight overlap of the bands, so these figures are only rough.", "The remaining notes are on the crystal's structure and ground state.", "Only some starts reach its moments, and DFT often gives such a metal moments that the real one lacks, so this one's may not be real.", "The ground state's bands, in r²SCAN+rVV10, touch or overlap only slightly, and that functional can close a real gap."]}, "run_times": {"this_property": ["r²SCAN+rVV10 single point with band energies, 6 runs (18 atoms, 210 k-points, spin-polarised): from 52 s (bands at 91 k-points) to 4.3 min (bands at 321 k-points) on 16 vCPUs, summing to 16 min.", "BoltzTraP2, band interpolation and Boltzmann transport, 3 runs (18 atoms, 8 bands): from 3 s (91 irreducible k-points) to 5 s (642 irreducible k-points) on 4 vCPUs (AMD EPYC), summing to 11 s.", "Together these used 4.4 vCPU-hours."]}}